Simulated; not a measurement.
{"formula": "ZnV2O6", "space_group": "Pbcn", "property": "point defect", "of": {"defect": "Cl on O's site", "site": ["O", "8d", 0.0837, 0.1247, 0.5988]}, "method": {"name": "r²SCAN supercell at one k-point, searched from several starting structures in PBEsol, relaxed in VASP, given its energies by single points in our DFT code, corrected for its size, and set against HSE06's band edges", "program": "VASP 6.6.1 for the supercells' structures, with our DFT code for their energies, our DFT code for the band edges and the permittivity, our DFT code for the search for higher spins, and pydefect 0.10.1 for the correction", "known_error": "Twenty donors' levels were 0.15 eV from measured ones on average, but the seven deeper than 0.1 eV were 0.4 off and the worst 1.4; formation energies were 0.5 eV off for Schottky and Frenkel pairs, nearly all in halides, and a like calculation of neutral oxygen vacancies was 0.8 eV off. Those tests were made without one rule that is used here: a carrier that lies mostly on two atoms is counted as deep, however far they are from the defect. All those tests but the oxygen vacancies' had VASP's energies for the supercells, and not our DFT code's. For those energies the cells weren't relaxed again in our DFT code, which would usually change the energies only slightly. A capture's relaxation and emission peak are more sensitive to that."}, "notes": ["The remaining notes are on the crystal's structure and ground state.", "In our tests on thirteen oxides of pentavalent V, the gap in r²SCAN was from 13% narrower than the measured one to 30% wider, and more often wider."], "caution": "Some of these results are doubtful; see the notes after them.", "values": {"host_band_gap_eV": 3.51, "stable_charges": [1, 0], "further_charges_may_be_stable": true, "transition_levels": [{"charges": "+1/0", "above_valence_band_eV": 2.49, "below_conduction_band_eV": 1.01}], "formation_energy_with_fermi_level_at_valence_band_top_eV": {"+1": -0.46, "0": 2.03}, "formation_energy_with_fermi_level_in_mid_gap_eV": 1.29, "growth_for_these_energies": {"favours_the_defect": "most", "chemical_potentials_from_elements_at_0_K_eV": {"Cl": -1.2, "O": -1.4}, "in_equilibrium_with": ["the phases into which the crystal would decompose, in its place", "Cl₂ gas at 1000 K and 1 bar", "solid V₂O₅ from our own calculations", "solid V₆O₁₃ from the Materials Project"]}, "unpaired_electrons": {"+1": 0, "0": 1}, "capture_of_a_carrier": {"charge_before": 0, "captures": "hole", "zero_phonon_line_eV": 2.49, "relaxation_energy_eV": 0.6, "mean_phonon_energy_meV": 75, "huang_rhys_factor": null, "classical_barrier_to_nonradiative_capture_eV": null, "emission_peak_if_radiative_eV": 1.9, "emission_width_at_300_K_eV": 0.53}}, "structure": {"cell": {"a": 13.515, "b": 5.589, "c": 4.778}, "sites": [["Zn", "4c", 0, 0.188, 0.25], ["V", "8d", 0.1627, 0.3158, 0.7464], ["O", "8d", 0.0837, 0.1247, 0.5988], ["O", "8d", 0.0984, 0.3997, 0.0516], ["O", "8d", 0.2467, 0.3644, 0.4046]], "relaxed_in": "r²SCAN", "starting_structure": "a calculated one from the Materials Cloud three-dimensional crystals database, as copied in the data set Massive Atomic Diversity"}, "ground_state": {"method": "r²SCAN", "program": "our DFT code", "energy_above_hull_meV_per_atom": 11, "magnetic_order": "none"}, "notes_on_the_results": {"notes": ["Charges from +1 to −1 were calculated, in a supercell of 144 atoms whose images lie 11.1 Å apart. There, at one mean-value k-point, away from Γ, VASP relaxed 13 defect structures with PBEsol, and then, with r²SCAN, the best at each charge that the defect held. A relaxation stops, often at its first step in the second functional, once it is predicted to gain under 4 meV more in the first or 8 meV in the second, and that gain is counted. One that runs out of steps may have up to 50 meV left. The size correction (after Kumagai and Oba) uses a static permittivity of 22 to 34 by axis. Of three sites it is on the one that is lowest at a charge of +1, by 0.08 and 0.37 eV in PBEsol. Its other charges were started only there, and on another site its levels may differ.", "Aligned by the mean electrostatic potential, HSE06's valence-band top lies 0.64 eV below r²SCAN's, and its conduction-band bottom 0.45 eV above r²SCAN's, whose gap is 2.41 eV with the supercell's settings. Unless it is said below, a deep level stays put while those edges move, so its depth changes by that edge's shift.", "The formation energies and levels are from single points in our DFT code with r²SCAN, at the same k-point, on the structures that VASP relaxed: the perfect cell's and the defect's at charges of +1, 0 and −1. The elements' energies are our DFT code's too, as the chemical potentials are. The structures, the spins, the orbitals that decide which states count and the relaxation that follows a capture are VASP's. So are r²SCAN's own gap and band edges above, and the energy by which the perfect crystal traps a carrier, which therefore compares only roughly with the energies here.", "It isn't clear whether one of its orbitals shifts with a band edge from r²SCAN to HSE06, which leaves its acceptor level (between 3.08 and 3.51 eV above the valence-band top) unsettled.", "At a charge of +1, it has 2 Zn at 2.23 to 2.34 Å and 1 V at 2.30 Å, where O had 1 V at 1.67 Å and 2 Zn at 2.05 to 2.20 Å. At a charge of 0, with one unpaired electron and 71% of the atoms' spin on one V, it has 2 Zn at 2.23 to 2.32 Å and 1 V at 2.28 Å, where O had 1 V at 1.67 Å and 2 Zn at 2.05 to 2.20 Å. At a charge of −1, with two unpaired electrons and 69% of the atoms' spin on two V, it has 2 Zn at 2.24 to 2.33 Å and 1 V at 2.27 Å, where O had 1 V at 1.67 Å and 2 Zn at 2.05 to 2.20 Å.", "These energies put the crystal 11 meV per atom above its competing phases of other formulas, which is within the functional's error, so it is taken as level with them, which narrows the chemical potentials' range or fixes them.", "Where a closed shell's last filled and first empty orbitals lay close in energy and were at least partly localised, our DFT code relaxed it in r²SCAN both without spin and as a triplet. For the charge of −1, where they lay 0.20 eV apart, the triplet was then relaxed in VASP too, and there it lies 0.27 eV lower than the closed shell, and so takes its place. No state with opposed spins and no net moment was sought.", "At a charge of 0 the defect can capture a hole from the valence-band top, which frees 2.49 eV. The atoms then move, by 1.5 amu^½ Å in mass-weighted distance, and give 0.60 eV to phonons, so the emission peaks at 1.90 eV. Of that relaxation, 0.18 eV is the correction for the cell's size, mostly for the ions' polarisation beyond it. The motion and its forces are only those within the cell. By the forces that set off that motion, the phonons' mean energy is 75 meV. That makes the band 0.50 eV wide at half its height in the cold, and 0.53 eV at 300 K. The classical barrier to capture and the Huang–Rhys factor are too sensitive to the small forces that were left on the initial structure to be given. Any error in HSE06's gap passes into these energies. Stiff modes rule the phonons' mean energy, so a Huang–Rhys factor made from it would be a lower bound. The hole is taken from its band's edge, though by this method it first traps itself in this crystal, by 0.33 eV, which would lower the zero-phonon line by as much. In our tests in GaN, this method's emission peaks were 0.15 to 0.9 eV too low.", "For the charge of −1, each of two electrons has 65% of its orbital on two atoms, led by one of the host's V atoms 2.2 Å from the defect. So it is counted as deep, and isn't moved with the conduction-band bottom. Its level is fairly near that band, though, and it may really follow part of that move.", "At a charge of −1, but for the move of the conduction-band bottom to HSE06's, electrons are bound hardly more deeply than in the perfect crystal, if at all, and may lie on the host. So that charge isn't counted. Whether a charge more negative than 0 is stable isn't known, since that turns on an energy that this method can't give.", "These numbers aren't settled, and are only for information. With the Fermi level at the valence-band top, the formation energy came out at 5.11 eV at a charge of −1. Counted from the valence-band top, the runs put the level (0/−1) at 3.08 eV.", "Cl₂ and O₂ are taken as no richer than at 1000 K and 1 bar, and all else is at 0 K. With the Fermi level less than 0.46 eV above the valence-band top its energy is below zero, so it would form until it had pushed the Fermi level back. The supercell's shape and volume were held, and the strain around this Cl reaches its images, so the formation energies may be too high or too low.", "Each charge's spin was chosen at a k-point that splits degenerate levels, and in PBEsol unless another came close there or a triplet was run as above, so a higher one may be the true one. Only the nearest neighbours are listed, so longer bonds may be left out. In such a compound of V, HSE06's gap may be too wide as well as too narrow, and the levels' depths err with it. The edges' error also passes into the formation energies of charged states, and of those with a shallow or localised carrier.", "The remaining notes are on the crystal's structure and ground state.", "Another structure of this formula, one from the Materials Project in space group C2/m, lies 6 meV per atom below the crystal."]}, "run_times": {"this_property": ["Our DFT code, r²SCAN single point, 5 runs: from 17 s (36 atoms, 24 k-points) to 3.6 min (144 atoms, 1 k-point, spin-polarised) on 4 vCPUs, summing to 9.5 min.", "Our DFT code, HSE06 single point with band energies (36 atoms, 24 k-points, bands at 6 k-points): 4.4 min on 16 vCPUs (AMD EPYC).", "Our DFT code, r²SCAN single point with band energies (36 atoms, 64 k-points, bands at 4 k-points): 8 s on 16 vCPUs (AMD EPYC).", "Our DFT code, r²SCAN DFPT Γ-point phonons, permittivity and Born charges with their ground state (36 atoms, 40 k-points, further k-points of its own for the field's response): 1.8 min on 16 vCPUs (AMD EPYC).", "pydefect, finite-size charge corrections, 16 runs: 2 to 5 s each on 4 vCPUs, summing to 45 s.", "Our DFT code, r²SCAN relaxation of a supercell's atoms, to compare its spins (144 atoms, 1 k-point, 5 steps): 4.9 min on 4 vCPUs (Intel Xeon).", "Our DFT code, r²SCAN relaxation of a supercell's atoms, to compare its spins (144 atoms, 1 k-point, spin-polarised, 7 steps): 6.4 min on 16 vCPUs (Intel Xeon).", "Its runs, timed or not, include those on the perfect crystal, and any on an element, but not those behind its hull of competing phases."]}}